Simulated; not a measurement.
{"formula": "K10Be4O9", "space_group": "P-1", "property": "electric field gradients and quadrupole couplings", "method": {"name": "r²SCAN", "program": "dft", "known_error": "In our tests on 74 crystals, 83 quadrupole couplings of various elements lay typically 10% from the measured ones, and within 25% four times in five, though small ones can be far off."}, "notes": ["The gradients are for atoms at rest. Vzz is the tensor's principal value of largest size. A coupling is the size of eQVzz/h, for the isotope's tabulated quadrupole moment Q (Stone, IAEA, INDC(NDS)-0833, 2021). A site's number counts its element's sites in the structure's order.", "The remaining notes are on the crystal's structure and ground state.", "The gap in r²SCAN is typically 20 to 30% too narrow, by our tests."], "caution": "Some of these results are doubtful; see the notes after them.", "structure": {"cell": {"a": 6.393, "b": 8.246, "c": 8.354, "alpha": 115.23, "beta": 108.17, "gamma": 91.96}, "sites": [["K", "2i", 0.0343, 0.0028, 0.3205], ["K", "2i", 0.0853, 0.4526, 0.8349], ["K", "2i", 0.2437, 0.4371, 0.5006], ["K", "2i", 0.3991, 0.2465, 0.0415], ["K", "2i", 0.4356, 0.8829, 0.63], ["Be", "2i", 0.1453, 0.8474, 0.9578], ["Be", "2i", 0.4341, 0.7146, 0.2408], ["O", "1a", 0, 0, 0], ["O", "2i", 0.1818, 0.7554, 0.7668], ["O", "2i", 0.2625, 0.7935, 0.1196], ["O", "2i", 0.3124, 0.196, 0.675], ["O", "2i", 0.3445, 0.5656, 0.2813]], "relaxed_in": "r²SCAN", "starting_structure": "a guess, made by putting other elements into another crystal's structure, and relaxing or resizing it with learned potentials"}, "values": {"sites": {"K1": {"Vzz_1e21_V_per_m2": -2.39, "asymmetry": 0.84, "Vzz_axis": "at 13° to its shortest bond (to O)", "isotope": "39K", "quadrupole_coupling_size_MHz": 3.49, "highest_NQR_line_MHz": 1.94}, "K2": {"Vzz_1e21_V_per_m2": 4.1, "asymmetry": 0.37, "Vzz_axis": "at 83° to its shortest bond (to O)", "isotope": "39K", "quadrupole_coupling_size_MHz": 5.97, "highest_NQR_line_MHz": 3.05}, "K3": {"Vzz_1e21_V_per_m2": -3.2, "asymmetry": 0.88, "Vzz_axis": "at 53° to its shortest bond (to O)", "isotope": "39K", "quadrupole_coupling_size_MHz": 4.66, "highest_NQR_line_MHz": 2.61}, "K4": {"Vzz_1e21_V_per_m2": 2.91, "asymmetry": 0.87, "Vzz_axis": "at 65° to its shortest bond (to O)", "isotope": "39K", "quadrupole_coupling_size_MHz": 4.25, "highest_NQR_line_MHz": 2.38}, "K5": {"Vzz_1e21_V_per_m2": 4.38, "asymmetry": 0.84, "Vzz_axis": "at 52° to its shortest bond (to O)", "isotope": "39K", "quadrupole_coupling_size_MHz": 6.38, "highest_NQR_line_MHz": 3.55}, "Be1": {"Vzz_1e21_V_per_m2": 1.19, "asymmetry": 0.26, "isotope": "9Be", "quadrupole_coupling_size_MHz": 1.52, "highest_NQR_line_MHz": 0.77}, "Be2": {"Vzz_1e21_V_per_m2": 1.23, "asymmetry": 0.35, "isotope": "9Be", "quadrupole_coupling_size_MHz": 1.57, "highest_NQR_line_MHz": 0.801}, "O1": {"Vzz_1e21_V_per_m2": -6.07, "asymmetry": 0.1, "isotope": "17O", "quadrupole_coupling_size_MHz": 3.76, "highest_NQR_line_MHz": 1.12}, "O2": {"Vzz_1e21_V_per_m2": -3.13, "asymmetry": 0.61, "isotope": "17O", "quadrupole_coupling_size_MHz": 1.94, "highest_NQR_line_MHz": 0.547}, "O3": {"Vzz_1e21_V_per_m2": 2.84, "asymmetry": 0.38, "isotope": "17O", "quadrupole_coupling_size_MHz": 1.76, "highest_NQR_line_MHz": 0.514}, "O4": {"Vzz_1e21_V_per_m2": -2.72, "asymmetry": 0.64, "isotope": "17O", "quadrupole_coupling_size_MHz": 1.68, "highest_NQR_line_MHz": 0.472}, "O5": {"Vzz_1e21_V_per_m2": -3.24, "asymmetry": 0.67, "isotope": "17O", "quadrupole_coupling_size_MHz": 2.0, "highest_NQR_line_MHz": 0.56}}}, "ground_state": {"method": "r²SCAN", "program": "dft", "energy_above_hull_meV_per_atom": 6, "magnetic_order": "none"}, "notes_on_the_results": {"notes": ["Where the asymmetry is near 1, Vzz's sign and axis say little."]}, "run_times": {"this_property": ["r²SCAN single point with electric field gradients (23 atoms, 120 k-points): 24 s on 16 vCPUs (Intel Xeon)."]}}